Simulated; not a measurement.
{"material": "amorphous Sn₈₀Si₁₂Al₈ oxide", "nominal_atomic_percent": {"Al": 2.7, "O": 66.22, "Si": 4.05, "Sn": 27.03}, "how_its_cells_were_made": "The learned potential PET-MAD-S 1.6 cooled 6 melts of about 99 atoms (starting temperature 3300 to 3600 K) at 72 to 79 K/ps, with its pressure corrected to DFT's, to 45% of their starting temperature, and then to 300 K in a few ps. VASP, in r²SCAN+rVV10 without spin, then relaxed each glass's atoms and volume at 0 K. Springs kept the hot anions from pairing. So fast a quench leaves more disorder than a real glass has, and the composition may really crystallise or unmix.", "cell": "Number 3 of 6. One cell's values scatter about the glass's.", "atoms_in_the_cell": {"Al": 2, "O": 65, "Si": 4, "Sn": 27}, "structure": {"method": "A learned potential's quench, last relaxed in r²SCAN+rVV10 by our DFT code.", "cubic_cell_side_angstrom": 10.614, "positions_angstrom": {"Al": [[5.96, 2.94, 6.16], [7.7, 5.96, 8.73]], "O": [[1.57, 3.04, 4.11], [6.35, 7.89, 5.85], [6.26, 4.95, 1.79], [6.19, 0.06, 8.81], [4.31, 5.04, 3.99], [5.57, 1.26, 3.49], [0.24, 0.84, 2.78], [1.51, 6.96, 7.84], [0.64, 7.36, 10.38], [8.3, 2.96, 6.74], [8.76, 6.8, 9.94], [2.68, 5.56, 1.25], [9.42, 4.74, 8.82], [2.34, 0.92, 5.92], [8.93, 0.81, 8.11], [9.17, 0.6, 0.9], [10.34, 5.94, 2.01], [1.24, 4.66, 9.67], [6.51, 4.8, 9.41], [3.72, 6.84, 6.09], [3.92, 3.34, 1.96], [9.68, 8.59, 1.39], [9.15, 9.14, 9.54], [1.43, 9.6, 7.91], [4.37, 9.68, 6.19], [9.2, 4.19, 3.68], [7.42, 2.45, 2.09], [2.84, 4.43, 7.01], [6.28, 1.09, 6.06], [9.38, 6.96, 4.21], [0.64, 3.39, 1.29], [1.14, 9.83, 0.32], [7.97, 2.34, 9.84], [10.05, 8.02, 6.71], [7.85, 9.57, 6.64], [4.27, 8.61, 8.52], [8.06, 6.07, 6.97], [2.57, 1.59, 0.64], [4.65, 10.09, 1.37], [10.43, 0.74, 6.02], [1.48, 8.13, 2.36], [7.59, 7.29, 1.49], [5.67, 4.81, 6.45], [0.33, 1.6, 9.51], [7.25, 9.33, 0.32], [8.6, 4.55, 0.88], [7.25, 5.85, 4.4], [4.01, 6.13, 9.11], [6.91, 3.27, 4.66], [3.06, 0.49, 3.54], [5.58, 1.88, 0.32], [10.48, 5.05, 6.03], [3.2, 0.77, 8.37], [4.29, 2.72, 5.46], [5.09, 7.31, 3.14], [7.3, 9.43, 3.17], [3.75, 3.39, 9.54], [5.57, 2.77, 7.9], [4.99, 7.45, 0.47], [0.57, 2.94, 7.44], [8.28, 1.12, 4.11], [1.85, 8.84, 5.14], [6.44, 7.44, 8.72], [1.6, 5.74, 4.12], [10.17, 9.42, 4.12]], "Si": [[8.46, 8.16, 0.28], [0.71, 8.46, 1.01], [7.02, 2.08, 3.56], [4.92, 7.4, 9.46]], "Sn": [[8.39, 0.84, 6.15], [8.0, 0.28, 9.83], [0.68, 7.58, 4.09], [4.17, 1.3, 1.94], [4.69, 4.58, 8.2], [1.13, 0.19, 4.5], [6.89, 3.52, 0.46], [1.35, 1.05, 7.68], [1.0, 4.97, 7.64], [4.28, 0.76, 5.14], [9.44, 2.75, 8.51], [0.61, 1.09, 0.81], [0.49, 4.35, 3.1], [2.82, 8.38, 6.91], [10.26, 5.39, 0.05], [2.9, 4.14, 5.03], [5.94, 8.71, 1.88], [8.18, 5.7, 2.56], [8.37, 7.76, 5.77], [9.02, 10.3, 2.72], [0.08, 8.29, 8.54], [4.44, 5.69, 2.06], [2.55, 3.7, 0.47], [4.71, 1.53, 9.19], [8.57, 4.61, 5.58], [5.35, 6.38, 5.07], [5.96, 9.24, 7.38]]}}, "density": {"method": "The volume that VASP's r²SCAN+rVV10 gave after the learned potential's quench.", "known_error": "It was 4% from the measured density (root mean square) in 45 oxide glasses and dense films.", "g_per_cm3": 6.13}, "thermal_conductivity": {"method": "Calculated by the harmonic theory of Allen and Feldman, in r²SCAN+rVV10 without spin, by our plane-wave PAW DFT code. That relaxed the cell's atoms again at its volume, to 0.003 eV/Å, and found its force constants by perturbation theory, at 500 eV and Γ. They were interpolated to 4×4×4 wavevectors, with the long-ranged forces of the Born charges. A mode's diffusivity sums its couplings to the others by the heat flux, and we gave that sum's delta function a Gaussian's standard deviation of 1.2 meV, which is four spacings of the lower half of the modes. The modes have Bose–Einstein statistics, and the structure is frozen at every temperature. Anharmonicity, the long free paths of sound waves, any electrons' heat and a film's interfaces are left out.", "known_error": "It usually reads low, and it failed its check on films. For about 55 bulk oxide glasses at room temperature, it gave a median 0.8 of the measured value, and 0.65 to 1.1 for eight in ten. About a quarter of those were measured as diffusivities, which we multiplied by our own heat capacities. For 19 oxide and nitride films the median was 0.8 too, but that range was 0.5 to 1.6, and it predicted the changes between one laboratory's films no better than assuming none. In–Zn and In–Ga–Zn oxides read 0.45 to 0.75, and no oxide of Hf or Zr could be checked. Other temperatures are nearly unchecked, and the cold values can be much lower still, as Si₃N₄'s was at 100 K.", "at_300_k_w_per_m_k": 0.788, "along_x_y_and_z_at_300_k_w_per_m_k": [0.769, 0.796, 0.798], "by_temperature_w_per_m_k": {"100 K": 0.419, "150 K": 0.565, "200 K": 0.666, "250 K": 0.737, "300 K": 0.788, "400 K": 0.85, "500 K": 0.885, "600 K": 0.906}}, "dielectric_response": {"method": "Perturbation theory in r²SCAN+rVV10 by our DFT code, on a shifted 2×2×2 mesh, with the ions' part from the harmonic modes at Γ. One soft mode can dominate that part in a cell.", "known_error": "These weren't themselves checked against measurements. In 356 oxide cells both constants were a median 2% above those of a method in VASP, whose static constant erred by about 25% against measured oxides. That one was 1.6 to 1.8 times too high for five of nine films with much La or Zr, and only 0.4 to 0.6 of the four highest measured constants, those of Nb₂O₅, SrTa₂O₆, LaLuO₃ and a bismuth borate.", "electronic_dielectric_constant": 4.09, "static_dielectric_constant": 14.4, "mean_born_charges_e": {"Al": 3.04, "O": -2.03, "Si": 3.39, "Sn": 4.17}}, "run_times": ["r²SCAN+rVV10 relaxation, perturbation theory with a field and Allen–Feldman sums in our DFT code (98 atoms): 575 s on 16 vCPUs (AMD EPYC)."]}